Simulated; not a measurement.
{"material": "amorphous Sb₂₈Te₇₂", "family": "infrared chalcogenide glasses", "design": {"base": "Te", "second": "Sb", "second_percent": 28, "third": null, "third_percent": 0, "fourth": null, "fourth_percent": 0}, "nominal_atomic_percent": {"Sb": 28.0, "Te": 72.0}, "method": "One cell of this glass, which learned potentials quenched from the melt and DFT then relaxed. One cell's values scatter about the glass's. The melts were cooled under a load, which was chosen to bring six trial glasses near their measured densities. So fast a quench leaves more disorder than a real glass has, and the composition may really crystallise or unmix. The cells were relaxed in r²SCAN+rVV10 at one k-point, without spin, first by VASP and then more tightly by our DFT code, which moved this cell's atoms by up to 1.40 Å. The density, the neighbours, the spectrum and HSE06's levels are our DFT code's, of the cells as it left them. The moduli, the formation energy and any dielectric constant are VASP's, of the cells as VASP had left them. A cell counts as relaxed if no force is over 0.15 eV/Å. A learned potential proposes how the ions follow a strain or a field, and directions in which it slides are pinned. That can leave one cell's modulus a fifth too high. The moduli are Voigt's averages, an upper bound. Neighbours are counted within 0.4 Å of the sum of their covalent radii but not across four-membered rings, and their means are over the atoms. The mean bond length averages each kind of bond's median. The formation energy is from the elements' crystals and molecules, whose runs had their own cutoff and k-meshes, with no correction. The electrons' responses are plain r²SCAN's. The spectrum is our DFT code's, of independent electrons on a 2×2×2 mesh, with the empty bands raised by HSE06's shift. Tauc's line is fitted where α is 100,000 to 400,000 per cm. The index is at 1550 nm, from that spectrum alone. The index leaves out the defects' absorption, below the Tauc gap or under 0.25 eV in r²SCAN. A nearly gapless cell's index can be a fifth from the others'. The gap between a cell's HSE06 levels is left out where its gap at Γ in r²SCAN+rVV10 is under 0.25 eV, as such a cell may have a lower state with spin.", "check_against_measurements": {"summary": "Against measurements on chalcogenide films and glasses, this method's mean error, and its root-mean-square error in a change, were: density 3% low and 4% (32 cases, and 1 with no value); Young's modulus 14% low and 20% (32 cases); index 7% high and 11% (18 cases); dielectric constant κ 4% high and 24% (8 cases, and 2 with no value); Tauc gap 22% low and 29% (27 cases). Over amorphous materials of all sorts, they were 1% high and 2% for 50 bond lengths, and 1% high and 13% for 53 coordination numbers. Between like materials the Tauc gap did no better than predicting no change. There were too few cases to judge dielectric constant κ. No formation energy or thermal conductivity was compared. The check didn't have our DFT code's relaxation, spectra and levels, so the errors with those are untested.", "properties": {"density": {"bar": "met", "least_change_taken_as_resolved": "10%"}, "Young's modulus": {"bar": "missed, with an error in a change of 20%, against a bar of 13% and 44% for predicting no change", "least_change_taken_as_resolved": "22%"}, "refractive index": {"bar": "missed, with an error in a change of 11%, against a bar of 3.5% and 22% for predicting no change", "least_change_taken_as_resolved": "13%"}, "mean bond length": {"bar": "missed, with an error in a change of 2.7% among films, against a bar of 2% and 22% for predicting no change", "least_change_taken_as_resolved": "4%"}, "mean coordination number": {"bar": "missed, with an error in a change of 13% (15% among films), against a bar of 10% and 69% for predicting no change", "least_change_taken_as_resolved": "17%"}}, "failed": {"Tauc gap, between like materials": "an error in a change of 29%, against a bar of 9% and 24% for predicting no change"}}, "atoms_in_the_cell": {"Sb": 28, "Te": 72}, "density_g_per_cm3": 5.836, "youngs_modulus_gpa": null, "mean_coordination": 2.54, "mean_bond_length_angstrom": 2.876, "formation_energy_ev_per_atom": 0.039, "refractive_index": 5.033, "tauc_gap_ev": 0.574, "bulk_modulus_gpa": null, "shear_modulus_gpa": null, "hse06_gap_between_levels_at_gamma_ev": null, "failures": ["It gave no response to a field. As VASP had left it, its gap in r²SCAN is under 0.25 eV, which is too narrow for a finite field."], "structure_from_the_learned_potential": {"cubic_cell_side_angstrom": 15.057, "positions_angstrom": {"Sb": [[10.231, 1.508, 8.215], [13.079, 13.506, 0.017], [3.138, 14.307, 3.229], [4.13, 8.269, 13.318], [3.727, 11.046, 7.566], [13.705, 5.516, 8.488], [9.84, 8.006, 4.346], [12.707, 9.332, 7.785], [5.138, 14.837, 12.845], [10.196, 10.972, 13.273], [10.473, 12.242, 4.137], [14.778, 0.86, 4.573], [10.567, 4.597, 1.344], [7.008, 3.99, 11.102], [0.243, 8.591, 14.024], [12.22, 9.59, 1.382], [3.254, 1.954, 0.421], [1.244, 8.666, 10.191], [7.291, 1.147, 1.608], [9.319, 3.963, 5.436], [2.152, 3.5, 6.793], [7.062, 12.632, 10.552], [14.675, 3.128, 0.901], [8.016, 7.175, 13.584], [6.402, 6.537, 2.535], [7.781, 10.285, 1.257], [11.797, 1.347, 12.224], [10.231, 7.409, 10.575]], "Te": [[13.309, 8.053, 10.267], [11.808, 8.697, 13.601], [2.166, 0.83, 10.833], [9.146, 4.355, 13.728], [14.005, 13.129, 4.699], [13.276, 1.523, 9.77], [1.307, 6.542, 12.234], [4.773, 7.056, 8.061], [3.675, 5.858, 3.401], [1.762, 14.598, 6.123], [2.594, 13.34, 9.941], [0.548, 0.318, 1.961], [12.277, 10.021, 4.433], [14.558, 11.255, 0.881], [11.455, 5.362, 4.161], [7.996, 3.693, 2.584], [10.384, 4.343, 8.224], [0.632, 14.124, 13.716], [3.709, 13.325, 0.5], [9.405, 7.728, 1.507], [14.502, 3.884, 10.885], [6.123, 0.209, 10.192], [6.324, 13.027, 1.525], [2.115, 4.552, 0.468], [3.052, 11.224, 4.298], [6.426, 9.954, 13.431], [14.333, 12.766, 9.072], [9.612, 10.165, 10.619], [7.583, 13.606, 13.61], [4.263, 9.256, 9.824], [1.372, 7.94, 5.976], [4.274, 1.883, 3.038], [13.928, 7.198, 2.058], [1.514, 5.851, 8.404], [9.798, 13.591, 9.4], [7.998, 9.822, 7.612], [0.87, 9.649, 3.718], [0.895, 10.642, 12.179], [4.207, 4.272, 11.562], [0.068, 1.793, 13.451], [5.705, 13.299, 4.318], [4.345, 12.057, 11.768], [8.146, 10.616, 4.131], [13.646, 7.256, 6.033], [7.272, 6.841, 10.775], [4.184, 0.782, 6.631], [6.349, 12.294, 7.711], [6.683, 3.969, 8.275], [12.174, 12.869, 12.483], [10.154, 11.667, 7.275], [11.599, 1.92, 1.421], [5.414, 9.181, 2.361], [0.391, 10.613, 7.666], [10.49, 12.245, 1.23], [4.576, 4.725, 5.775], [4.469, 8.91, 5.855], [0.362, 4.177, 4.565], [2.62, 8.756, 0.574], [13.178, 5.607, 14.914], [9.253, 1.155, 11.037], [9.588, 0.661, 14.878], [5.528, 6.034, 14.4], [12.644, 13.729, 7.048], [11.71, 4.255, 12.3], [10.109, 7.66, 7.679], [7.44, 6.584, 5.253], [10.977, 1.453, 5.125], [13.828, 3.204, 6.657], [7.525, 1.518, 6.994], [3.914, 2.561, 9.257], [8.661, 15.008, 4.577], [5.92, 2.322, 14.369]]}}, "structure_relaxed_by_dft": {"cubic_cell_side_angstrom": 15.304, "positions_angstrom": {"Sb": [[10.457, 1.649, 8.56], [13.361, 13.664, 0.0], [2.743, 13.696, 3.441], [4.006, 8.318, 13.573], [4.236, 11.322, 7.775], [13.807, 5.567, 8.309], [10.093, 7.762, 4.431], [13.257, 9.576, 7.809], [5.087, 0.019, 12.998], [10.261, 11.427, 13.492], [10.39, 12.255, 4.406], [15.123, 1.011, 4.5], [10.711, 4.369, 1.133], [7.232, 4.181, 10.972], [0.233, 8.838, 14.243], [12.645, 9.813, 1.396], [3.284, 1.941, 0.675], [1.42, 9.082, 10.459], [7.243, 0.969, 1.367], [9.617, 3.868, 5.636], [2.067, 3.78, 6.827], [7.193, 13.108, 10.685], [14.619, 3.073, 0.953], [8.002, 7.134, 13.787], [6.814, 6.072, 2.523], [7.486, 10.036, 1.353], [12.112, 1.509, 12.67], [10.68, 7.914, 10.873]], "Te": [[13.706, 8.32, 10.334], [11.108, 8.662, 13.624], [2.112, 1.054, 11.037], [9.277, 4.167, 13.886], [14.179, 13.588, 4.705], [13.362, 1.495, 9.986], [1.532, 6.912, 12.439], [4.859, 7.314, 8.779], [3.06, 5.382, 3.072], [1.655, 14.959, 6.282], [2.562, 13.792, 10.15], [0.75, 0.42, 1.92], [12.388, 10.182, 4.184], [14.951, 11.473, 0.921], [11.693, 5.323, 4.237], [8.514, 3.109, 2.637], [10.453, 4.491, 8.313], [0.405, 14.586, 13.786], [4.055, 13.337, 0.87], [9.184, 7.237, 1.472], [14.443, 3.955, 10.698], [6.101, 0.392, 10.337], [6.474, 12.66, 2.024], [2.071, 4.456, 0.335], [3.908, 11.264, 4.471], [6.734, 9.866, 13.884], [14.592, 13.077, 9.145], [9.435, 10.344, 10.443], [7.305, 13.705, 13.85], [4.531, 9.7, 10.299], [1.659, 8.136, 6.258], [4.171, 2.77, 3.274], [14.118, 7.106, 2.224], [1.351, 5.976, 8.52], [9.994, 14.144, 10.171], [8.626, 10.08, 7.553], [1.485, 10.027, 4.012], [1.001, 10.946, 12.518], [4.494, 4.44, 11.754], [15.19, 2.012, 13.634], [5.11, 15.151, 4.174], [4.357, 12.478, 11.882], [8.175, 10.52, 4.598], [14.233, 7.643, 5.896], [7.64, 6.977, 10.922], [4.247, 0.585, 6.738], [6.772, 12.606, 7.768], [6.493, 4.21, 8.226], [12.581, 12.891, 12.745], [10.75, 12.13, 7.243], [11.934, 1.757, 0.884], [5.391, 8.552, 2.491], [0.592, 10.968, 7.856], [10.696, 12.033, 0.948], [4.321, 5.174, 5.77], [4.926, 8.911, 6.461], [0.418, 4.413, 4.583], [2.51, 8.79, 0.643], [13.359, 5.696, 15.25], [9.462, 1.316, 11.327], [9.275, 0.128, 14.915], [5.373, 5.962, 14.399], [12.966, 14.204, 7.111], [11.828, 4.349, 12.422], [10.605, 7.887, 7.38], [7.695, 6.338, 5.29], [11.196, 1.337, 5.318], [14.005, 3.238, 6.658], [7.656, 1.668, 7.221], [3.829, 2.75, 9.498], [8.823, 15.254, 5.04], [5.968, 2.435, 14.547]]}}, "structure_as_vasp_had_left_it": {"cubic_cell_side_angstrom": 15.271, "positions_angstrom": {"Sb": [[10.327, 1.631, 8.389], [13.246, 13.638, 15.138], [2.98, 14.507, 3.36], [4.081, 8.331, 13.469], [4.074, 11.405, 7.846], [13.766, 5.536, 8.343], [9.898, 7.903, 4.308], [13.252, 9.448, 7.835], [5.229, 15.146, 13.234], [10.184, 11.37, 13.356], [10.398, 12.337, 4.366], [14.908, 0.944, 4.454], [10.755, 4.532, 1.21], [7.291, 3.999, 11.144], [0.235, 8.839, 14.132], [12.467, 9.697, 1.273], [3.206, 1.969, 0.494], [1.497, 8.955, 10.38], [7.205, 1.009, 1.831], [9.435, 3.939, 5.476], [2.081, 3.72, 6.934], [7.243, 13.061, 10.737], [14.679, 3.199, 0.999], [8.058, 7.167, 13.756], [6.448, 6.314, 2.481], [7.588, 10.131, 1.411], [12.086, 1.397, 12.551], [10.658, 7.712, 10.609]], "Te": [[13.725, 8.167, 10.348], [11.121, 8.637, 13.395], [2.125, 1.044, 10.967], [9.261, 4.196, 13.925], [14.164, 13.434, 4.687], [13.349, 1.415, 9.957], [1.655, 6.854, 12.415], [4.832, 7.328, 8.342], [3.547, 5.296, 3.208], [1.731, 15.1, 6.193], [2.712, 13.724, 10.208], [0.504, 0.254, 1.886], [12.269, 10.069, 4.058], [14.761, 11.39, 0.779], [11.545, 5.44, 4.182], [8.31, 3.483, 2.602], [10.46, 4.478, 8.238], [0.376, 14.588, 13.702], [4.005, 13.616, 0.733], [9.221, 7.599, 1.472], [14.455, 3.863, 10.695], [6.193, 0.412, 10.517], [6.335, 12.954, 2.061], [2.196, 4.603, 0.497], [3.207, 11.494, 4.543], [6.841, 9.887, 13.844], [14.796, 12.939, 9.103], [9.375, 10.171, 10.401], [7.605, 13.794, 14.064], [4.545, 9.554, 10.121], [1.547, 8.029, 6.041], [4.042, 2.024, 3.196], [14.219, 7.235, 2.018], [1.365, 5.974, 8.516], [10.019, 14.071, 9.802], [8.616, 9.96, 7.595], [1.27, 9.701, 3.686], [0.991, 10.922, 12.343], [4.549, 4.307, 11.865], [0.028, 2.093, 13.676], [5.474, 13.989, 4.9], [4.533, 12.385, 11.923], [8.124, 10.669, 4.514], [14.066, 7.494, 5.884], [7.645, 6.821, 10.919], [4.385, 0.714, 6.691], [6.753, 12.49, 7.964], [6.598, 4.219, 8.355], [12.469, 12.917, 12.558], [10.805, 12.005, 7.221], [11.943, 1.947, 1.322], [5.277, 8.878, 2.471], [0.657, 10.761, 7.686], [10.571, 12.026, 0.857], [4.459, 4.976, 5.943], [4.687, 9.264, 6.121], [0.394, 4.236, 4.643], [2.54, 8.879, 0.553], [13.351, 5.657, 15.124], [9.481, 1.082, 11.376], [9.336, 0.412, 0.022], [5.397, 5.992, 14.42], [13.05, 14.027, 7.141], [11.777, 4.279, 12.414], [10.555, 7.786, 7.445], [7.471, 6.45, 5.224], [11.034, 1.349, 5.354], [13.857, 3.253, 6.558], [7.522, 1.738, 7.254], [3.89, 2.725, 9.513], [8.696, 15.119, 4.906], [5.964, 2.352, 14.795]]}}, "notes_on_the_results": {"why_null": "Values of hse06_gap_between_levels_at_gamma_ev that aren't known to be sound are left out. Values of youngs_modulus_gpa, bulk_modulus_gpa and shear_modulus_gpa that aren't known to be sound are left out."}, "run_times": ["melt and quench on a learned NEP in LAMMPS, and an anneal on PET-MAD-S 1.6, 6 runs (100 atoms): 712 to 1,167 s each on 4 vCPUs (AMD EPYC, Intel Xeon).", "r²SCAN+rVV10 relaxation in our DFT code, 5 runs (100 atoms): 83 to 278 s each on 8 vCPUs (AMD EPYC, Intel Xeon).", "r²SCAN optical spectrum and HSE06 levels in our DFT code, 5 runs (100 atoms): 151 to 214 s each on 16 vCPUs (AMD EPYC, Intel Xeon)."]}